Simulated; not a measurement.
{"formula": "Na3NpTi2S6", "space_group": "C2/m", "property": "orbital make-up of the electronic states", "method": {"name": "r²SCAN, with Löwdin's projections of the states", "program": "our DFT code", "known_error": "In our tests on 61 crystals, our DFT code and VASP agreed within 0.05 eV on a centre and 1 point on a share nine times in ten, but another choice of orbitals often changes a share by 10 to 60% of itself, and typically moves a centre by 0.1 eV, or by 0.3 for an early metal's d and 0.7 for a metal's p."}, "notes": ["Our DFT code projects the states on free atoms' orbitals, made orthogonal by Löwdin's method, and our own script averages over energy, so counts and shares are approximate.", "A shell's centre is the mean energy of the middle 80% of its filled states, over all its element's atoms, and its marks are the means around their 10% and 90% points. Its count includes its share of the bonds, so a formally empty shell has one too.", "Energies are from the Fermi level, and states are counted down to −12 eV, or −17 for Np 6d, Ti 3d and S 3p. A shell may have gaps between its marks, so its centre is a mean and needn't be a level. Weight in a distant band can pull a mark far out, and the centre too.", "In reality the 5f states of Np are much changed by spin–orbit coupling and by correlation, which are left out, so their figures are only a rough guide.", "Densities of states are of both spins, and are converged to about 5%, except beside narrow peaks and in dips. Those at the Fermi level are averaged over about 0.1 eV, so beside a steep edge they take in its tail.", "The rest of the states lies in shells that aren't named, such as most elements' outer s, or in no orbital, as between the atoms. Most metals' empty p shells aren't projected on, so their neighbours' counts and shares take in part of that weight.", "The d shell of Np is wide enough to take in part of the neighbours' states, so its weight in the filled states and at the Fermi level can be too high.", "The remaining notes are on the crystal's structure and ground state.", "A partly filled 5f shell has several states in r²SCAN, and a calculation can end in one that is up to 0.1 eV per atom above the lowest, with another gap and another ranking of the magnetic orders.", "The ground state's moments on neptunium are the spins alone, without the orbital moments that spin–orbit coupling brings. The real moments on neptunium, and their order, may be quite different, or they may vanish.", "r²SCAN puts the filled 5f levels of neptunium too high and the empty ones too low, which can close a gap, and then makes its magnetic order unreliable.", "Without a U, r²SCAN can turn an insulating sulfide or selenide with moments into a metal, as r²SCAN did GaV₄S₈ in our tests, though most such metals had no gap in HSE06 either.", "r²SCAN can give a metal moments that are too large, or that the real one lacks, and can choose the wrong order."], "caution": "The crystal's structure or ground state is in some doubt; see the notes after the results.", "values": {"filled_shells": {"Np 6d": {"electrons_per_atom": 2.3, "centre_eV": null, "lower_mark_eV": null, "upper_mark_eV": -2.4}, "Np 5f": {"electrons_per_atom": 4.1, "centre_eV": -1.3, "lower_mark_eV": -3.1, "upper_mark_eV": -0.8}, "Ti 3d": {"electrons_per_atom": 2.6, "centre_eV": -2.67, "lower_mark_eV": null, "upper_mark_eV": -0.1}, "S 3p": {"electrons_per_atom": 4.8, "centre_eV": -3.81, "lower_mark_eV": -5.2, "upper_mark_eV": -2.6}}, "states_at_the_fermi_level_per_eV_per_atom": 0.45, "mean_states_per_eV_per_atom_in_ranges_from_the_fermi_level": {"−1.5 to 0 eV": 0.33, "−0.3 to 0 eV": 0.4, "0 to 0.3 eV": 0.36, "0 to 1.5 eV": 0.6}, "shares_at_the_fermi_level_percent": {"Ti 3d": 76, "S 3p": 11, "Np 5f": 7, "Np 6d": 4, "the rest": 3}, "states_at_the_fermi_level_per_eV_per_atom_of_its_element": {"Np 6d": 0.19, "Np 5f": 0.39, "Ti 3d": 2.02, "S 3p": 0.095}}, "structure": {"cell": {"a": 6.504, "b": 11.298, "c": 6.957, "beta": 108.37}, "sites": [["Na", "2a", 0, 0, 0], ["Na", "4g", 0, 0.3379, 0], ["Np", "2d", 0, 0.5, 0.5], ["Ti", "4h", 0, 0.1684, 0.5], ["S", "4i", 0.215, 0, 0.7168], ["S", "8j", 0.2521, 0.3216, 0.7177]], "relaxed_in": "r²SCAN", "starting_structure": "a calculated one from the Alexandria database"}, "ground_state": {"method": "r²SCAN", "program": "our DFT code", "energy_above_hull_meV_per_atom": 32, "magnetic_order": "ferromagnetic", "kind_of_order_is_decided_in_this_method": false}, "notes_on_the_results": {"notes": ["Part of Np 6d lies far down, among the s bands, which pull its lower mark down to −13.6 eV, and can pull its centre too, which comes out at −5.74 eV, so neither is given as a value.", "Part of Ti 3d lies far down, among the s bands, which pull its lower mark down to −6.8 eV, so that isn't given as a value.", "Within 1.5 eV of the Fermi level the density of states, per eV and atom and averaged over about 0.1 eV, is highest (1.34) at +0.90 eV. It stays above half of that from +0.63 to +1.13 eV. Unaveraged, it is under 0.002, as in a gap or a very light band, from about −1.97 to −1.27 eV.", "The remaining notes are on the crystal's structure and ground state.", "The magnetic order is undecided, since the lowest states are too close to rank with confidence."]}, "run_times": {"this_property": ["Our DFT code, r²SCAN single point with density of states (12 atoms, 294 k-points, 1,440-point k-mesh for the density of states, spin-polarised): 4.5 min on 16 vCPUs (Intel Xeon)."]}}